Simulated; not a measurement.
{"formula": "C12H12NaO12Tb", "space_group": "C222_1", "property": "electric field gradients and quadrupole couplings", "method": {"name": "r²SCAN+rVV10", "program": "our DFT code", "known_error": "In our tests on 74 crystals, 83 quadrupole couplings of various elements lay typically 10% from the measured ones, and within 25% four times in five, though small ones can be far off."}, "notes": ["The gradients are for atoms at rest. Vzz is the tensor's principal value of largest size. A coupling is the size of eQVzz/h, for the isotope's tabulated quadrupole moment Q (Stone, IAEA, INDC(NDS)-0833, 2021). A site's number counts its element's sites in the structure's order.", "Our tests had no ²H. Where water or a CH₃, NH₃ or NH₄ group turns, a measured coupling is an average, and can be far smaller.", "Any hyperfine field from the 4f moments of Tb is left out.", "The remaining notes are on the crystal's structure and ground state.", "Tb is calculated as trivalent, with its 4f electrons held in the core, so their moment and levels are left out. Its PAW file is pslibrary's, regenerated with an added f projector that was set by agreement with VASP.", "Tb's filled 4f level can really lie above the anions' bands, and narrow the gap greatly.", "The gap in r²SCAN+rVV10 is usually too narrow, unless a real 4f level lies inside it."], "caution": "Some of these results are doubtful; see the notes after them.", "values": {"sites": {"Na": {"Vzz_1e21_V_per_m2": -0.67, "asymmetry": 0.27, "Vzz_axis": "at 42° to its shortest bond (to O)", "isotope": "23Na", "quadrupole_coupling_size_MHz": 1.68, "highest_NQR_line_MHz": 0.848}, "Tb": {"Vzz_1e21_V_per_m2": null}, "H1": {"Vzz_1e21_V_per_m2": 2.41, "asymmetry": 0.19, "isotope": "2H", "quadrupole_coupling_size_MHz": 0.167, "highest_NQR_line_MHz": 0.133}, "H2": {"Vzz_1e21_V_per_m2": 3.8, "asymmetry": 0.13, "isotope": "2H", "quadrupole_coupling_size_MHz": 0.263, "highest_NQR_line_MHz": 0.205}, "H3": {"Vzz_1e21_V_per_m2": 4.06, "asymmetry": 0.12, "isotope": "2H", "quadrupole_coupling_size_MHz": 0.281, "highest_NQR_line_MHz": 0.219}, "H4": {"Vzz_1e21_V_per_m2": 2.5, "asymmetry": 0.07, "isotope": "2H", "quadrupole_coupling_size_MHz": 0.172, "highest_NQR_line_MHz": 0.133}, "H5": {"Vzz_1e21_V_per_m2": 2.91, "asymmetry": 0.06, "isotope": "2H", "quadrupole_coupling_size_MHz": 0.201, "highest_NQR_line_MHz": 0.154}, "H6": {"Vzz_1e21_V_per_m2": 2.87, "asymmetry": 0.06, "isotope": "2H", "quadrupole_coupling_size_MHz": 0.198, "highest_NQR_line_MHz": 0.152}, "C1": {"Vzz_1e21_V_per_m2": 3.99, "asymmetry": 0.42}, "C2": {"Vzz_1e21_V_per_m2": 2.59, "asymmetry": 0.54}, "C3": {"Vzz_1e21_V_per_m2": 2.48, "asymmetry": 0.56}, "C4": {"Vzz_1e21_V_per_m2": 3.92, "asymmetry": 0.44}, "C5": {"Vzz_1e21_V_per_m2": 3.69, "asymmetry": 0.38}, "C6": {"Vzz_1e21_V_per_m2": 4.13, "asymmetry": 0.34}, "C7": {"Vzz_1e21_V_per_m2": 3.44, "asymmetry": 0.1}, "C8": {"Vzz_1e21_V_per_m2": 3.21, "asymmetry": 0.12}, "O1": {"Vzz_1e21_V_per_m2": -14.6, "asymmetry": 0.85, "isotope": "17O", "quadrupole_coupling_size_MHz": 9.03, "highest_NQR_line_MHz": 2.45}, "O2": {"Vzz_1e21_V_per_m2": -12.9, "asymmetry": 0.41, "isotope": "17O", "quadrupole_coupling_size_MHz": 7.97, "highest_NQR_line_MHz": 2.32}, "O3": {"Vzz_1e21_V_per_m2": -15.6, "asymmetry": 0.91, "isotope": "17O", "quadrupole_coupling_size_MHz": 9.67, "highest_NQR_line_MHz": 2.6}, "O4": {"Vzz_1e21_V_per_m2": -12.5, "asymmetry": 0.63, "isotope": "17O", "quadrupole_coupling_size_MHz": 7.72, "highest_NQR_line_MHz": 2.17}, "O5": {"Vzz_1e21_V_per_m2": -11.4, "asymmetry": 0.71, "isotope": "17O", "quadrupole_coupling_size_MHz": 7.03, "highest_NQR_line_MHz": 1.95}, "O6": {"Vzz_1e21_V_per_m2": -12.4, "asymmetry": 0.74, "isotope": "17O", "quadrupole_coupling_size_MHz": 7.67, "highest_NQR_line_MHz": 2.12}}}, "structure": {"cell": {"a": 6.792, "b": 30.317, "c": 7.408}, "sites": [["Na", "4b", 0, 0.1413, 0.25], ["Tb", "4b", 0, 0.6953, 0.25], ["H", "8c", 0.1111, 0.3494, 0.3819], ["H", "8c", 0.1083, 0.0987, 0.9118], ["H", "8c", 0.1197, 0.1038, 0.596], ["H", "8c", 0.2228, 0.2909, 0.2284], ["H", "8c", 0.185, 0.0309, 0.7621], ["H", "8c", 0.185, 0.0512, 0.2419], ["C", "4b", 0, 0.415, 0.25], ["C", "4b", 0, 0.4642, 0.25], ["C", "4b", 0, 0.5558, 0.25], ["C", "4b", 0, 0.6046, 0.25], ["C", "8c", 0.0916, 0.2863, 0.3119], ["C", "8c", 0.1076, 0.2429, 0.4128], ["C", "8c", 0.1782, 0.4671, 0.7451], ["C", "8c", 0.1778, 0.4873, 0.2566], ["O", "8c", 0.0095, 0.1007, 0.5141], ["O", "8c", 0.042, 0.2418, 0.5704], ["O", "8c", 0.0779, 0.3205, 0.4422], ["O", "8c", 0.1595, 0.3947, 0.2831], ["O", "8c", 0.1616, 0.3743, 0.7533], ["O", "8c", 0.1821, 0.2103, 0.332]], "relaxed_in": "r²SCAN+rVV10", "starting_structure": "a measured one from the Crystallography Open Database"}, "ground_state": {"method": "r²SCAN+rVV10", "program": "our DFT code", "energy_above_hull_meV_per_atom": 134, "magnetic_order_without_4f_moments": "none"}, "notes_on_the_results": {"notes": ["In 10²¹ V/m², Vzz comes out as −7.47 (asymmetry 0.76) at Tb. That isn't given as a value, since the 4f electrons are frozen as a round shell, which leaves out their own gradient.", "Where the asymmetry is near 1, Vzz's sign and axis say little."]}, "run_times": {"this_property": ["Our DFT code, r²SCAN+rVV10 single point with electric field gradients (76 atoms, 60 k-points): 46 s on 16 vCPUs (AMD EPYC)."]}}